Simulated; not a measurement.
{"formula": "La3YMn4Si4", "space_group": "P4mm", "property": "Bader charges", "method": {"name": "r²SCAN, with Bader's analysis of the density", "program": "our DFT code", "known_error": "In our tests on over 100 crystals, our DFT code's and VASP's mean charges of an element differed by 0.01 e in the median, and by about 0.3 e at most, in perchlorates, where our DFT code's match a calculation with all the electrons."}, "notes": ["Sites are numbered by element in the order of the structure's list, and are given only where an element's atoms differ by 0.05 e or more.", "A Bader charge is not an oxidation state: in a salt it's usually smaller, and in an alloy it also counts how the atoms share the space.", "Our own script averages the atoms' charges, and gives any maximum of the density on a bond between two like atoms of a non-metal or metalloid to those atoms.", "Electrons between the atoms, as in an electride, count as an atom's unless the density has a maximum there.", "The remaining notes are on the crystal's structure and ground state.", "r²SCAN can give a metal moments that are too large, or that the real one lacks, and can choose the wrong order.", "r²SCAN's large moments on Mn made several metals' volumes over 5% too large in our tests."], "structure": {"cell": {"a": 4.152, "c": 14.966}, "sites": [["La", "1a", 0, 0, 0], ["La", "1a", 0, 0, 0.4902], ["La", "1b", 0.5, 0.5, 0.6641], ["Y", "1b", 0.5, 0.5, 0.1613], ["Mn", "2c", 0.5, 0, 0.3203], ["Mn", "2c", 0.5, 0, 0.8331], ["Si", "1a", 0, 0, 0.2187], ["Si", "1a", 0, 0, 0.7348], ["Si", "1b", 0.5, 0.5, 0.419], ["Si", "1b", 0.5, 0.5, 0.9324]], "relaxed_in": "r²SCAN", "starting_structure": "a calculated one from the Materials Project"}, "values": {"mean_charges_e": {"La": 1.16, "Y": 1.5, "Mn": 0.34, "Si": -1.58}, "charges_of_unlike_sites_e": {"La1": 1.2, "La2": 1.13, "La3": 1.14, "Si1": -1.78, "Si2": -1.49, "Si3": -1.5, "Si4": -1.54}, "mean_basin_volumes_Å3": {"La": 25.9, "Y": 18.6, "Mn": 14.1, "Si": 26.3}}, "ground_state": {"method": "r²SCAN", "program": "our DFT code", "energy_above_hull_meV_per_atom": 10, "magnetic_order": "antiferromagnetic"}, "run_times": {"this_property": ["Our DFT code, r²SCAN single point with Bader charges (24 atoms, 196 k-points, spin-polarised): 2.3 min on 16 vCPUs (AMD EPYC)."]}}